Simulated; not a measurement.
{"formula": "C12H10Cl2CsN2O4", "space_group": "P-1", "property": "point defect", "of": {"defect": "S on O's site", "site": ["O", "2i", 0.275, 0.6546, -0.0076]}, "method": {"name": "r²SCAN+rVV10 supercell at one k-point, searched from several starting structures in PBEsol, corrected for its size, and set against HSE06's band edges", "program": "VASP 6.6.1, with our DFT code for the band edges and the permittivity, and pydefect 0.10.1 for the correction"}, "notes": ["An electron that might trap itself beside it wasn't sought. Only the nearest neighbours are listed, so longer bonds may be left out."], "caution": "Some of these results are doubtful; see the notes after them.", "values": {"stable_charges": null, "transition_levels": null, "formation_energy_with_fermi_level_at_valence_band_top_eV": null, "formation_energy_with_fermi_level_in_mid_gap_eV": null}, "structure": {"cell": {"a": 5.947, "b": 10.595, "c": 12.365, "alpha": 108.86, "beta": 92.58, "gamma": 90.78}, "sites": [["Cs", "2i", 0.252, 0.4687, 0.1254], ["C", "2i", 0.2289, 0.0425, 0.9828], ["C", "2i", 0.21, 0.6124, 0.4448], ["C", "2i", 0.2315, 0.9269, 0.879], ["C", "2i", 0.2453, 0.014, 0.0899], ["C", "2i", 0.2417, 0.7995, 0.8825], ["C", "2i", 0.2551, 0.1266, 0.1902], ["C", "2i", 0.2566, 0.8848, 0.0939], ["C", "2i", 0.2579, 0.1625, 0.5456], ["C", "2i", 0.2572, 0.7701, 0.9903], ["C", "2i", 0.2702, 0.8605, 0.1998], ["C", "2i", 0.3885, 0.7226, 0.4922], ["C", "2i", 0.4221, 0.2792, 0.5841], ["O", "2i", 0.1841, 0.3475, 0.8607], ["O", "2i", 0.2158, 0.159, 0.9807], ["O", "2i", 0.275, 0.6546, -0.0076], ["O", "2i", 0.4001, 0.3721, 0.6725], ["N", "2i", 0.2614, 0.2211, 0.2703], ["N", "2i", 0.2791, 0.8421, 0.2872], ["H", "2i", 0.088, 0.6164, 0.5091], ["H", "2i", 0.1178, 0.624, 0.3703], ["H", "2i", 0.1207, 0.1752, 0.6034], ["H", "2i", 0.1917, 0.1493, 0.4585], ["H", "2i", 0.2015, 0.2588, 0.8657], ["H", "2i", 0.2504, 0.3475, 0.7899], ["H", "2i", 0.2836, 0.5138, 0.4195], ["H", "2i", 0.3147, 0.8211, 0.5125], ["H", "2i", 0.3474, 0.0718, 0.5418], ["H", "2i", 0.4664, 0.7203, 0.5736], ["Cl", "2i", 0.2265, 0.9627, 0.7536], ["Cl", "2i", 0.2422, 0.6634, 0.7618]], "relaxed_in": "r²SCAN+rVV10", "starting_structure": "a measured one from the Crystallography Open Database"}, "ground_state": {"method": "r²SCAN+rVV10", "program": "our DFT code", "energy_above_hull_meV_per_atom": 339, "magnetic_order": "none"}, "notes_on_the_results": {"notes": ["Charges from +2 to −2 were calculated, in a supercell of 124 atoms whose images lie 11.9 Å apart. There, at one mean-value k-point, away from Γ, VASP relaxed 17 defect structures with PBEsol, and then, with r²SCAN+rVV10, the best at each charge that the defect held. A relaxation stops, often at its first step in the second functional, once it is predicted to gain under 4 meV more in the first or 8 meV in the second, and that gain is counted. One that runs out of steps may have up to 50 meV left. The size correction (after Kumagai and Oba) uses a static permittivity of 3.8 to 6.5 by axis, from our DFT code's perturbation theory with r²SCAN. That functional gives this crystal a direct gap of only 0.53 eV, so the permittivity is a rough one, from a coarse k-mesh that avoids the points of high symmetry. Of three sites it is on the one that is lowest at a charge of 0, by 0.19 and 0.29 eV in PBEsol. Its other charges were started only there, and on another site its levels may differ. Of the four sites that O has, only three were calculated.", "The band edges are HSE06's, by our DFT code, 0.8 eV apart. Aligned by the mean electrostatic potential, HSE06's valence-band top lies 0.08 eV below r²SCAN+rVV10's, and its conduction-band bottom 0.17 eV above r²SCAN+rVV10's, whose gap is 0.52 eV with the supercell's settings. Unless it is said below, a deep level stays put while those edges move, so its depth changes by that edge's shift.", "The defect's levels aren't settled, since at a charge of +2 the whole cell rearranged. Started from the same rearrangement, the perfect supercell gains nothing that matters in PBEsol, so the rearrangement is the defect's own, and reaches too far for this cell.", "The study goes on without counting those runs of the defect, so none of the numbers below is settled. That leaves no calculated state at a charge of +2, though one there may be stable. It may lie far lower, so any formation energy below may be far too high, and any charge beyond those that were calculated is a guess. The states that are counted give no level in the gap.", "At a charge of 0, it has 1 C at 1.67 Å, where O had 1 C at 1.24 Å, and lies 0.3 Å off the site.", "Formation energy, not settled: 0.59 eV with the Fermi level in mid-gap (0.59 eV at the valence-band top and 0.59 eV at the conduction-band bottom), with chemical potentials, counted from the elements at 0 K, of 0.00 eV for S and −2.08 eV for O, in equilibrium with elemental C, elemental S, solid CO₂ from the Materials Project, solid H₂O from the Materials Project and solid NH₄HCO₃ from the Materials Project. By these energies the crystal can't form from Cl₂, H₂, N₂ and O₂ at 1000 K and 1 bar (−1.20 eV for Cl, −0.71 eV for H, −1.03 eV for N and −1.10 eV for O), so, of the growths that its competing phases allow, the one that needs the least of those gases is taken, whether or not it is the best. These energies put the crystal 339 meV per atom above its competing phases of other formulas, so it is taken as level with them, which narrows the chemical potentials' range or fixes them.", "At a charge of +2 at least one starting structure didn't settle, or rearranged the whole cell, and is left out.", "These further numbers aren't settled. A state at a charge of +2 isn't counted, since the whole cell rearranged, and some of the charge is in a band. If it is counted, then by r²SCAN+rVV10's own states, at +2, +1, 0 and −2, the uncounted state at a charge of +2 misses being stable by 0.82 eV. A carrier in a wide orbital is counted from its band edge there, and moves with it from r²SCAN to HSE06. The energy of so spread a hole depends on the cell. At its one k-point, the perfect crystal's highest filled level lies 0.09 eV below the valence-band top.", "The remaining notes are on the crystal's structure and ground state.", "At its size, the gap in r²SCAN+rVV10 is typically 20 to 40% too narrow, by our tests, and can be under half the real one."], "on_the_method": {"known_error": "This sort of defect wasn't checked systematically, but donors' levels deeper than 0.1 eV were 0.4 eV from measured ones on average, and anion vacancies' 0.6 eV; formation energies were 0.5 eV off for Schottky and Frenkel pairs, nearly all in halides, and a like calculation of neutral oxygen vacancies was 0.8 eV off."}}, "run_times": {"this_property": ["Our DFT code, r²SCAN single point, 2 runs (62 atoms): 10 s (16 k-points) and 26 s (60 k-points) on 16 vCPUs (AMD EPYC).", "Our DFT code, r²SCAN single point with band energies, 2 runs (62 atoms, 36 k-points): 38 s (bands at 58 k-points) and 1.7 min (bands at 112 k-points) on 16 vCPUs.", "Our DFT code, HSE06 single point with band energies (62 atoms, 12 k-points, bands at 3 k-points): 3.9 min on 32 vCPUs (Intel Xeon).", "Our DFT code, r²SCAN single point with band energies (62 atoms, 30 k-points, bands at 4 k-points): 26 s on 16 vCPUs (Intel Xeon).", "Our DFT code, r²SCAN DFPT permittivity and Born charges with their ground state (62 atoms, 12 k-points): 6.7 min on 16 vCPUs (AMD EPYC).", "Our DFT code, r²SCAN DFPT Γ-point phonons with their ground state (62 atoms, 12 k-points): 5.0 min on 16 vCPUs (Intel Xeon).", "pydefect, finite-size charge corrections, 18 runs: 2 to 3 s each on 4 vCPUs, summing to 45 s.", "Its runs, timed or not, include those on the perfect crystal, and any on an element, but not those behind its hull of competing phases."]}}